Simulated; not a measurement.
{"formula": "KTl(CN)4", "space_group": "I4_1/a", "property": "effective masses", "method": {"name": "r²SCAN without spin–orbit coupling or phonons, as the bare bands' conductivity masses, averaged over each edge's carriers at 300 K", "program": "The DFT code and BoltzTraP2 26.3.1"}, "notes": ["A carrier's mass is the harmonic mean over directions.", "The distance to the next band is the least at one k-point, among the states within 0.1 eV of the edge.", "A density-of-states mass gives the effective density of states at 300 K, and can lie under the conductivity mass where a band isn't parabolic.", "Coordinates of k are in the reciprocal axes of the conventional cell.", "The remaining notes are on the crystal's structure and ground state.", "The gap in r²SCAN is typically 20 to 30% too narrow, by our tests."], "caution": "Some of these results are doubtful; see the notes after them.", "values": {"electron_mass_mₑ": 3.8, "electron_masses_by_direction_mₑ": {"in the ab plane": 3.3, "along c": 5.4}, "electron_density_of_states_mass_mₑ": 3.4, "effective_density_of_conduction_states_at_300_K_per_cm3": 1.6e+20, "conduction_bottom_at": "Γ", "distance_to_the_next_conduction_band_eV": 0.14, "hole_mass_mₑ": 6.1, "hole_masses_by_direction_mₑ": {"in the ab plane": 4.4, "along c": 25}, "hole_density_of_states_mass_mₑ": 12, "effective_density_of_valence_states_at_300_K_per_cm3": 1.1e+21, "valence_top_at": "zone-boundary point k = (0.5, 0.5, 0)", "distance_to_the_next_valence_band_eV": 0.0}, "structure": {"origin_choice": 2, "cell": {"a": 7.484, "c": 14.771}, "sites": [["K", "4a", 0, 0.25, 0.125], ["Tl", "4b", 0, 0.25, 0.625], ["C", "16f", 0.1537, 0.0653, 0.7105], ["N", "16f", 0.2179, 0.0149, 0.0053]], "relaxed_in": "r²SCAN", "starting_structure": "a measured one from the Crystallography Open Database"}, "ground_state": {"method": "r²SCAN", "program": "dft", "energy_above_hull_meV_per_atom": 493, "magnetic_order": "none"}, "notes_on_the_results": {"notes": ["Two bands meet at the valence top, to within 5 meV."], "on_the_method": {"known_error": "We have no test on bands as narrow as its electrons' and holes', whose masses depend strongly on the functional, and whose real carriers often hop as small polarons."}}, "run_times": {"this_property": ["r²SCAN single point with band energies, 5 runs (20 atoms, 3×3×3 k-mesh): from 10 s (bands at 24 k-points) to 50 s (bands at 320 k-points) on 16 vCPUs (Intel Xeon), summing to 2.0 min.", "r²SCAN single point with band energies (20 atoms, 3×3×3 k-mesh, bands at 2 k-points): 8 s on 4 vCPUs (Intel Xeon).", "BoltzTraP2, band interpolation and Boltzmann transport (20 atoms, 12 bands, 291 irreducible k-points): 6 s on 4 vCPUs (Intel Xeon).", "Together these used 33 vCPU-minutes."]}}